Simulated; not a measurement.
{"formula": "RbTiBr3", "space_group": "P-1", "property": "band gap and magnetic moments under pressure", "method": {"name": "r²SCAN+U+rVV10 (U = 1.4 eV on Ti), from cells of slightly less and more volume with the shape and atoms relaxed, at 0 K", "program": "dft", "known_error": "In our tests of r²SCAN on nine mostly stiff crystals without moments, the gap's dE/d ln V was on average 1.0 eV from the measured one and its dE/dP 7 meV per GPa, though a soft crystal's error per GPa can be many times that, and those tests say nothing of a magnet's slopes."}, "notes": ["The remaining notes are on the crystal's structure and ground state.", "In our tests on five chlorides and bromides, the gap in r²SCAN with a U was up to 1.5 eV too narrow.", "r²SCAN+U+rVV10 can choose the wrong magnetic order, or give one to a crystal that really has none.", "With a U, an order of the d orbitals can distort a crystal far more than it really does."], "caution": "Some of these results are doubtful; see the notes after them.", "values": {"gap_slope_with_pressure_meV_per_GPa": -76.3, "gap_slope_with_log_volume_eV": 1.43, "least_direct_gap_slope_with_log_volume_eV": 1.3, "log_moment_slope_with_log_volume": 0.18, "hydrostatic_bulk_modulus_GPa": 18.7}, "structure": {"cell": {"a": 6.451, "b": 7.447, "c": 7.452, "alpha": 60.03, "beta": 84.05, "gamma": 85.25}, "sites": [["Rb", "2i", 0.2453, 0.3397, 0.3326], ["Ti", "1a", 0, 0, 0], ["Ti", "1d", 0.5, 0, 0], ["Br", "2i", 0.222, 0.8349, 0.3359], ["Br", "2i", 0.237, 0.3357, 0.8322], ["Br", "2i", 0.2905, 0.8312, 0.8318]], "relaxed_in": "r²SCAN+U+rVV10 (U = 1.4 eV on Ti)", "starting_structure": "a calculated one from the Materials Project"}, "ground_state": {"method": "r²SCAN+U+rVV10", "program": "dft", "energy_above_hull_meV_per_atom": 0, "band_gap_eV": 2.16, "magnetic_order": "antiferromagnetic"}, "notes_on_the_results": {"notes": ["With 2% less and more volume (steps of 0.02 in ln V), and the shape and atoms relaxed, in the same magnetic order, the pressure changes by +0.40 and −0.35 GPa, which is a bulk modulus of 18.7 GPa. Each 1% of volume changes a by 0.40%, b by 0.31% and c by 0.33%, and the angles too.", "The r²SCAN+U+rVV10 gap changes by −30 meV when squeezed and by +27 meV when stretched, so dE/d ln V is 1.43 eV and dE/dP is −76.3 meV per GPa.", "The least direct gap changes by −26 meV when squeezed and by +26 meV when stretched, so its dE/d ln V is 1.30 eV and its dE/dP is −69.6 meV per GPa.", "The integral of the spin density's size, which is 0.40 μB per atom, changes by −0.37% when squeezed and by +0.35% when stretched, so d ln m/d ln V is 0.18.", "Its elastic constants didn't settle whether the structure is mechanically stable, and these results are for it with its symmetry kept.", "The remaining notes are on the crystal's structure and ground state.", "The crystal's relaxation began in space group P6_3/mmc with 10 atoms in the primitive cell, and didn't keep that symmetry."]}, "run_times": {"this_property": ["r²SCAN+U+rVV10 relaxation in a fixed cell, 11 runs (20 atoms, 72 k-points, spin-polarised): from 60 s (1 step) to 4.0 min (5 steps) on 16 vCPUs (AMD EPYC), summing to 26 min.", "r²SCAN+U+rVV10 single point with band energies, 3 runs (20 atoms, 72 k-points, bands at 36 k-points, spin-polarised): 46 to 56 s each on 16 vCPUs (AMD EPYC), summing to 2.5 min.", "Together these used 7.7 vCPU-hours."]}}